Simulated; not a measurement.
{"formula": "Li2CoGaF8", "space_group": "Cmmm", "property": "electric field gradients and quadrupole couplings", "method": {"name": "r²SCAN+U (U = 2.3 eV on Co)", "program": "dft", "known_error": "In our tests on 74 crystals, none a known magnet or with a U, 83 quadrupole couplings lay typically 10% from the measured ones, but small ones can be far off, and in four salts with nearly degenerate d orbitals Fe's Mössbauer splittings were mostly 1.6 to 3 times too large."}, "notes": ["The gradients are for atoms at rest. Vzz is the tensor's principal value of largest size. A coupling is the size of eQVzz/h, for the isotope's tabulated quadrupole moment Q (Stone, IAEA, INDC(NDS)-0833, 2021). A site's number counts its element's sites in the structure's order.", "The gradients are those of the magnetic state, whose order, uneven filling of the orbitals or slight distortion can give a site a gradient or an asymmetry that the structure's symmetry forbids. Where it makes a site's atoms differ, the largest is given. An NQR line leaves out the hyperfine field of that order, which would split it.", "The remaining notes are on the crystal's structure and ground state.", "In our tests on five chlorides and bromides, the gap in r²SCAN with a U was up to 1.5 eV too narrow. We have tested no fluoride, whose gap may be several eV too narrow.", "r²SCAN+U can choose the wrong magnetic order, or give one to a crystal that really has none."], "caution": "The crystal's structure or ground state is in some doubt; see the notes after the results.", "values": {"sites": {"Li": {"Vzz_1e21_V_per_m2": 0.031, "asymmetry": 0.15, "isotope": "7Li", "quadrupole_coupling_size_MHz": 0.03, "highest_NQR_line_MHz": 0.015}, "Co": {"Vzz_1e21_V_per_m2": 13.3, "asymmetry": 0.17, "isotope": "59Co", "quadrupole_coupling_size_MHz": 135, "highest_NQR_line_MHz": 28.8}, "Ga": {"Vzz_1e21_V_per_m2": -7.37, "asymmetry": 0.65, "Vzz_axis": "along a (towards a neighbouring F)", "isotope": "69Ga", "quadrupole_coupling_size_MHz": 30.5, "highest_NQR_line_MHz": 16.3}, "F1": {"Vzz_1e21_V_per_m2": 8.31, "asymmetry": 0.23}, "F2": {"Vzz_1e21_V_per_m2": 10.6, "asymmetry": 0.26}, "F3": {"Vzz_1e21_V_per_m2": -8.75, "asymmetry": 0.6}}}, "structure": {"cell": {"a": 6.301, "b": 6.601, "c": 6.027}, "sites": [["Li", "4k", 0, 0, 0.2582], ["Co", "2b", 0.5, 0, 0], ["Ga", "2c", 0.5, 0, 0.5], ["F", "4g", 0.2108, 0, 0], ["F", "4h", 0.2086, 0, 0.5], ["F", "8n", 0, 0.3096, 0.2552]], "relaxed_in": "r²SCAN+U (U = 2.3 eV on Co)", "starting_structure": "a calculated one from the Alexandria database"}, "ground_state": {"method": "r²SCAN+U", "program": "dft", "energy_above_hull_meV_per_atom": 1, "magnetic_order": "antiferromagnetic"}, "notes_on_the_results": {"notes": ["By Löwdin's projections, Ga's p orbital along the axis of Vzz holds 0.37 electrons, and the two across it 0.37 each on average. These counts move charge from anions to cations, so they compare only between sites with like neighbours, and to about 0.03 electron. In our tests an imbalance of under 0.2 electron followed the gradient poorly.", "The remaining notes are on the crystal's structure and ground state.", "The electrons with a U may settle in several states, and this is the lowest that a search found in this cell."]}, "run_times": {"this_property": ["r²SCAN+U single point with electric field gradients (24 atoms, 150 k-points, spin-polarised): 26 s on 16 vCPUs (Intel Xeon).", "r²SCAN+U single point (24 atoms, 150 k-points, spin-polarised): 14 s on 16 vCPUs (AMD EPYC).", "Together these used 11 vCPU-minutes."]}}